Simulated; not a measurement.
{"formula": "Sr2CaAg4Zn3", "space_group": "P-4m2", "property": "plasma frequency and Fermi velocity", "method": {"name": "r²SCAN", "program": "The DFT code and BoltzTraP2 26.3.1", "known_error": "In our tests on 28 metals, its plasma frequencies missed the measured ones by 13% in the median and were mostly too high, most of all in the magnets Fe and FeSn, at 1.7 and 2.6 times the measured."}, "notes": ["BoltzTraP2 interpolated the bands from 1440 irreducible k-points. The sums over the Fermi surface are at 300 K, without spin–orbit coupling. The plasma frequency is Drude's, unscreened. All electrons are taken to have one mean free path λ, which isn't calculated. Correlations that make electrons heavier are left out."], "values": {"plasma_frequency_eV": 4.11, "rms_fermi_velocity_1e5_m_per_s": 5.37, "resistivity_times_mean_free_path_1e-16_ohm_m2": 17.3, "lowest_plasma_frequency_eV": 3.34, "highest_plasma_frequency_eV": 4.45, "resistivity_times_mean_free_path_along_best_axis_1e-16_ohm_m2": 15.2, "resistivity_times_mean_free_path_along_worst_axis_1e-16_ohm_m2": 23.6}, "structure": {"cell": {"a": 4.46, "c": 11.952}, "sites": [["Sr", "2g", 0, 0.5, 0.276], ["Ca", "1a", 0, 0, 0], ["Ag", "1c", 0.5, 0.5, 0.5], ["Ag", "1d", 0, 0, 0.5], ["Ag", "2g", 0, 0.5, 0.8376], ["Zn", "1b", 0.5, 0.5, 0], ["Zn", "2g", 0, 0.5, 0.6191]], "relaxed_in": "r²SCAN", "starting_structure": "a calculated one from the Alexandria database"}, "ground_state": {"method": "r²SCAN", "program": "dft", "energy_above_hull_meV_per_atom": 77, "magnetic_order": "none"}, "notes_on_the_results": {"notes": ["The plasma frequency is 4.45 eV in the ab plane and 3.34 along c, with a root mean square of 4.11. On their own k-mesh, these sums have 0.53 states per eV and atom at the Fermi level.", "The resistivity times λ is 15.2 × 10⁻¹⁶ Ω m² in the ab plane and 23.6 along c, with a harmonic mean of 17.3."]}, "run_times": {"this_property": ["r²SCAN single point with band energies (10 atoms, 196 k-points, bands at 45 k-points): 37 s on 4 vCPUs (AMD EPYC).", "r²SCAN single point with band energies, 9 runs (10 atoms, 196 k-points): from 14 s (bands at 98 k-points) to 41 s (bands at 320 k-points) on 16 vCPUs (AMD EPYC), summing to 4.8 min.", "BoltzTraP2, band interpolation and Boltzmann transport, 5 runs (10 atoms, 9 bands): from 8 s (45 irreducible k-points) to 19 s (1,440 irreducible k-points) on 4 vCPUs (AMD EPYC), summing to 54 s.", "Together these used 83 vCPU-minutes."]}}